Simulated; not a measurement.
{"material": "amorphous Al₀.₉Ti₀.₁O₀.₉₄N₀.₄ on GaSb", "family": "amorphous insulators on silicon, germanium and other cubic channels", "design": {"channel": "GaSb", "host": "Al", "guest": "Ti", "share": 0.1, "nitrogen": 0.3}, "what": "one periodic stack of amorphous Al₀.₉Ti₀.₁O₀.₉₄N₀.₄ and GaSb(001), with two interfaces", "formula": "Al74Ga48Ti8N36O85Sb40", "method": "A stack is periodic, with two abrupt interfaces on GaSb(001), and has no native oxide, interlayer, hydrogen or fixed charge. Both of the channel's faces end in Ga. The insulator has just enough extra anions to take the electrons of the faces' cut bonds. The insulator was melted and quenched between the faces by the learned potential PET-MAD, with every mass set to 25 u, under restraints that keep the channel whole, its back bonds free of anions, the anions apart and the film unpolarised. Then r²SCAN relaxed it for up to about eight steps at one k-point, with the channel's inner planes held, and lined up the two sides by the potentials at their atoms. The insulator's edges are medians over 6 cells of the glass alone, which PET-MAD quenched and r²SCAN relaxed. They are from PBE0 with 1/ε∞ of exact exchange, in one snapshot of PET-MAD's zero-point and 300 K vibrations. The channel's edges are HSE06's at r²SCAN's lattice, with the valence edge raised as spin–orbit coupling raises r²SCAN's. The code is our DFT code, but for the channel's lattice and spin–orbit shift and the glass's ε∞, which are VASP's.", "check_against_measurements": {"summary": "This method failed its check, against internal photoemission from one group on 12 channels and photoemission from seven groups on silicon. Between channels, a change in the insulator's conduction edge over the channel's valence edge was 0.68 eV off (root mean square), where 0.5 was allowed and predicting no change gives 0.70. A change of insulator was 0.69 eV off for electrons, against 0.64, and 0.87 for holes, against 0.92. Without silica, both were about twice as far off as predicting no change. Against internal photoemission, the conduction edges of insulators other than silica lay 0.5 eV too low on silicon, on average, and 0.5 eV too high on germanium. Barriers for holes were 0.7 eV too high on average, and Al₂O₃'s and HfO₂'s on silicon 0.9 to 2.3 eV too high. Nine of the alloy channels weren't compared, SiGe among them. The channel's gap, which the barrier for electrons subtracts, is unchecked, as are the density, the permittivity and the bonds.", "properties": {}}, "caveats": ["The potential feels no long-range field, and it sets where the ions near the interface end up, and so the interface's dipole. Melting eight pairs again in r²SCAN moved their mean barriers by up to 0.7 eV, and the standard errors leave that out.", "A stack has a gap if r²SCAN gives it over 0.3 eV at its one k-point. The others are averaged in, and the mean is unsound if they are the majority.", "By our own rule, a cell is partly crystallised if its cations' strongest Bragg peak is over half a perfect crystal's. Glassy ones have 0.15 to 0.4 of it, and some lie between.", "The hybrid's gaps of these glasses can miss those of real films by about 2 eV either way. Silica's is 9.9 eV against a measured 8.9 (Afanas'ev and Stesmans, 2000)."], "against_photoemission": "This very pair wasn't compared. In the check's Al₂O₃ on GaSb, the insulator's conduction edge over the channel's valence edge is within 0.1 eV of one group's measured value, and the barrier for holes is 1.14 eV above what follows from that group's gap of the insulator. Nitrogen moves the valence edge, and this design may miss by another amount.", "this_stack": {"electron_barrier_ev": 2.265, "hole_barrier_ev": 2.6, "r2scan_gap_at_one_k_point_ev": 0.543}, "mean_of_all_stacks": {"electron_barrier_ev": 2.139, "hole_barrier_ev": 2.726, "percent_with_a_gap": 70.0}, "partly_crystallised": false, "strongest_bragg_peak_of_the_cations": 0.139, "mean_atom_of_the_channel_faces": {"bonds_to_insulator_anions": 1.938, "bonds_to_insulator_cations": 0.438, "bonds_along_the_face": 0.0, "share_with_under_four_bonds": 0.125}, "largest_force_left_ev_angstrom": 0.083, "quench_ps": 13.8, "structure_from_learned_potential": {"lattice_angstrom": [[12.272, 0.0, 0.0], [0.0, 12.272, 0.0], [0.0, 0.0, 33.446]], "sites_fractional": [["Ga", 0.964, 0.9899, 0.4417], ["Ga", 0.2926, 0.2811, 0.4691], ["Ga", 0.0295, 0.5505, 0.4665], ["Ga", 0.2269, 0.7566, 0.4585], ["Ga", 0.4897, 0.9941, 0.4677], ["Ga", 0.7826, 0.2927, 0.4532], ["Ga", 0.4806, 0.5005, 0.4527], ["Ga", 0.7662, 0.768, 0.4483], ["Sb", 0.1329, 0.3836, 0.4223], ["Sb", 0.3776, 0.1312, 0.4176], ["Sb", 0.1272, 0.8876, 0.4083], ["Sb", 0.3665, 0.6408, 0.412], ["Sb", 0.6256, 0.3857, 0.4132], ["Sb", 0.8642, 0.1436, 0.4047], ["Sb", 0.6171, 0.8862, 0.4137], ["Sb", 0.8859, 0.624, 0.4122], ["Ga", 0.0153, 0.2655, 0.3681], ["Ga", 0.2586, 0.0118, 0.3666], ["Ga", 0.0039, 0.7516, 0.366], ["Ga", 0.2473, 0.499, 0.369], ["Ga", 0.5011, 0.2474, 0.3682], ["Ga", 0.7416, 0.9998, 0.3652], ["Ga", 0.5014, 0.7561, 0.3673], ["Ga", 0.7562, 0.5055, 0.3665], ["Sb", 0.125, 0.125, 0.3211], ["Sb", 0.375, 0.375, 0.3211], ["Sb", 0.125, 0.625, 0.3211], ["Sb", 0.375, 0.875, 0.3211], ["Sb", 0.625, 0.125, 0.3211], ["Sb", 0.875, 0.375, 0.3211], ["Sb", 0.625, 0.625, 0.3211], ["Sb", 0.875, 0.875, 0.3211], ["Ga", 0.0, 0.0, 0.2752], ["Ga", 0.25, 0.25, 0.2752], ["Ga", 0.0, 0.5, 0.2752], ["Ga", 0.25, 0.75, 0.2752], ["Ga", 0.5, 0.0, 0.2752], ["Ga", 0.75, 0.25, 0.2752], ["Ga", 0.5, 0.5, 0.2752], ["Ga", 0.75, 0.75, 0.2752], ["Sb", 0.125, 0.375, 0.2293], ["Sb", 0.375, 0.125, 0.2293], ["Sb", 0.125, 0.875, 0.2293], ["Sb", 0.375, 0.625, 0.2293], ["Sb", 0.625, 0.375, 0.2293], ["Sb", 0.875, 0.125, 0.2293], ["Sb", 0.625, 0.875, 0.2293], ["Sb", 0.875, 0.625, 0.2293], ["Ga", 0.0, 0.25, 0.1835], ["Ga", 0.25, 0.0, 0.1835], ["Ga", 0.0, 0.75, 0.1835], ["Ga", 0.25, 0.5, 0.1835], ["Ga", 0.5, 0.25, 0.1835], ["Ga", 0.75, 0.0, 0.1835], ["Ga", 0.5, 0.75, 0.1835], ["Ga", 0.75, 0.5, 0.1835], ["Sb", 0.125, 0.125, 0.1376], ["Sb", 0.375, 0.375, 0.1376], ["Sb", 0.125, 0.625, 0.1376], ["Sb", 0.375, 0.875, 0.1376], ["Sb", 0.625, 0.125, 0.1376], ["Sb", 0.875, 0.375, 0.1376], ["Sb", 0.625, 0.625, 0.1376], ["Sb", 0.875, 0.875, 0.1376], ["Ga", 0.9995, 0.9965, 0.0913], ["Ga", 0.2472, 0.2506, 0.0905], ["Ga", 0.0037, 0.499, 0.087], ["Ga", 0.2655, 0.7385, 0.091], ["Ga", 0.497, 0.9955, 0.0903], ["Ga", 0.7482, 0.2549, 0.0944], ["Ga", 0.4936, 0.5072, 0.0907], ["Ga", 0.7492, 0.7564, 0.0917], ["Sb", 0.131, 0.3543, 0.0339], ["Sb", 0.3626, 0.1181, 0.0444], ["Sb", 0.1346, 0.8674, 0.0467], ["Sb", 0.3595, 0.6029, 0.0408], ["Sb", 0.6315, 0.384, 0.0489], ["Sb", 0.8563, 0.1181, 0.0519], ["Sb", 0.6203, 0.8713, 0.0437], ["Sb", 0.876, 0.6373, 0.0439], ["Ga", 0.9867, 0.2082, 0.0001], ["Ga", 0.1784, 0.0404, 0.002], ["Ga", 0.0169, 0.747, 0.9967], ["Ga", 0.2849, 0.363, 0.9726], ["Ga", 0.5212, 0.2319, 0.0104], ["Ga", 0.7106, 0.027, 0.9998], ["Ga", 0.5017, 0.7259, 0.0028], ["Ga", 0.7333, 0.53, 0.0001], ["Al", 0.5038, 0.9417, 0.7606], ["O", 0.5097, 0.8786, 0.6209], ["Ti", 0.439, 0.6146, 0.6633], ["Al", 0.1511, 0.8764, 0.842], ["O", 0.9894, 0.8401, 0.6211], ["O", 0.1417, 0.9955, 0.6471], ["O", 0.1833, 0.773, 0.7486], ["Al", 0.9255, 0.9186, 0.8593], ["O", 0.5404, 0.5429, 0.8209], ["O", 0.5375, 0.2401, 0.5503], ["O", 0.4106, 0.4148, 0.5638], ["N", 0.0379, 0.4122, 0.7325], ["N", 0.8892, 0.8453, 0.7894], ["Al", 0.9326, 0.5113, 0.8545], ["Al", 0.7014, 0.4077, 0.6373], ["Ti", 0.5137, 0.0743, 0.931], ["Al", 0.1889, 0.2151, 0.7517], ["N", 0.1606, 0.8608, 0.8969], ["Al", 0.267, 0.0379, 0.6205], ["N", 0.8024, 0.0275, 0.9553], ["Al", 0.8515, 0.7034, 0.7755], ["Al", 0.1406, 0.5512, 0.9258], ["Al", 0.7227, 0.4342, 0.8939], ["Al", 0.2897, 0.9257, 0.9076], ["Ti", 0.4311, 0.8737, 0.683], ["Al", 0.0821, 0.0457, 0.6932], ["Al", 0.2755, 0.3272, 0.8269], ["O", 0.665, 0.7127, 0.4801], ["Al", 0.6293, 0.0271, 0.7028], ["Al", 0.9754, 0.2739, 0.7366], ["Al", 0.796, 0.6952, 0.8666], ["O", 0.3956, 0.8598, 0.8797], ["N", 0.716, 0.7174, 0.7528], ["O", 0.816, 0.7604, 0.6767], ["Al", 0.5941, 0.6321, 0.8543], ["Al", 0.7788, 0.952, 0.7989], ["Al", 0.1724, 0.2448, 0.651], ["Al", 0.6984, 0.178, 0.6473], ["O", 0.1059, 0.6807, 0.4784], ["Al", 0.5062, 0.0207, 0.6186], ["Al", 0.4132, 0.8937, 0.8289], ["O", 0.7565, 0.5403, 0.6385], ["Al", 0.0231, 0.2854, 0.8289], ["O", 0.2412, 0.9279, 0.5863], ["N", 0.2745, 0.3098, 0.917], ["Al", 0.0427, 0.7862, 0.9168], ["O", 0.0456, 0.5735, 0.8768], ["O", 0.8316, 0.6878, 0.5965], ["N", 0.1947, 0.1644, 0.6976], ["Al", 0.7358, 0.0093, 0.9035], ["Al", 0.5462, 0.1397, 0.7918], ["Al", 0.8925, 0.877, 0.6602], ["O", 0.7855, 0.9591, 0.8536], ["Ti", 0.9846, 0.9635, 0.7772], ["Al", 0.6279, 0.7804, 0.7893], ["Al", 0.2355, 0.9102, 0.7587], ["O", 0.9815, 0.8569, 0.9578], ["O", 0.6777, 0.7424, 0.8383], ["O", 0.232, 0.8167, 0.5104], ["O", 0.2987, 0.1875, 0.8459], ["Al", 0.1571, 0.6058, 0.8452], ["O", 0.8663, 0.4205, 0.8887], ["Al", 0.5777, 0.5903, 0.9278], ["O", 0.3808, 0.4036, 0.8505], ["Al", 0.323, 0.8738, 0.5465], ["Al", 0.8066, 0.1994, 0.7915], ["Al", 0.7082, 0.8113, 0.7103], ["N", 0.3609, 0.9453, 0.7308], ["N", 0.0135, 0.5033, 0.5184], ["N", 0.2625, 0.3519, 0.7707], ["O", 0.9136, 0.7845, 0.8836], ["Al", 0.523, 0.7541, 0.5953], ["O", 0.8744, 0.8732, 0.4635], ["Al", 0.3152, 0.4104, 0.6053], ["Al", 0.0277, 0.3296, 0.5847], ["Al", 0.1209, 0.7323, 0.5306], ["O", 0.5988, 0.0776, 0.6543], ["O", 0.4567, 0.8071, 0.9602], ["O", 0.1602, 0.7316, 0.5822], ["Al", 0.8741, 0.4524, 0.5335], ["N", 0.7516, 0.5323, 0.5339], ["O", 0.4411, 0.3225, 0.9737], ["Al", 0.746, 0.2047, 0.948], ["O", 0.4107, 0.4793, 0.6931], ["Al", 0.1364, 0.8503, 0.6211], ["N", 0.9627, 0.1646, 0.6997], ["O", 0.872, 0.3192, 0.4951], ["O", 0.5495, 0.6693, 0.637], ["N", 0.7544, 0.1628, 0.8944], ["N", 0.1768, 0.3747, 0.5741], ["O", 0.3717, 0.4122, 0.4783], ["N", 0.2686, 0.9313, 0.8136], ["O", 0.3894, 0.7558, 0.5707], ["Al", 0.3832, 0.4977, 0.5235], ["Al", 0.0303, 0.5513, 0.706], ["Al", 0.1312, 0.3187, 0.9006], ["Al", 0.643, 0.1452, 0.5398], ["N", 0.5933, 0.9586, 0.9106], ["Al", 0.5325, 0.3495, 0.5875], ["O", 0.5588, 0.0996, 0.4991], ["O", 0.9442, 0.023, 0.8979], ["Al", 0.7432, 0.3103, 0.7111], ["O", 0.6469, 0.2786, 0.6173], ["Al", 0.0982, 0.6814, 0.7759], ["O", 0.8132, 0.3271, 0.664], ["O", 0.1173, 0.9886, 0.744], ["Al", 0.9034, 0.1573, 0.8809], ["N", 0.1847, 0.5666, 0.7114], ["Al", 0.6409, 0.6185, 0.5168], ["O", 0.4375, 0.3387, 0.629], ["Al", 0.9212, 0.9051, 0.5118], ["O", 0.8591, 0.6157, 0.8288], ["O", 0.9731, 0.5866, 0.6626], ["O", 0.9573, 0.9598, 0.6955], ["O", 0.5228, 0.6932, 0.8958], ["Al", 0.2677, 0.4953, 0.6745], ["O", 0.0251, 0.2346, 0.8845], ["O", 0.7569, 0.9562, 0.7034], ["O", 0.8052, 0.9155, 0.6207], ["O", 0.1221, 0.737, 0.8255], ["O", 0.4959, 0.2892, 0.7928], ["O", 0.0368, 0.2758, 0.6339], ["Ti", 0.7753, 0.0254, 0.5852], ["Al", 0.2836, 0.6545, 0.5838], ["O", 0.9021, 0.3869, 0.5788], ["N", 0.566, 0.8831, 0.709], ["O", 0.0625, 0.4198, 0.9316], ["Al", 0.5071, 0.8315, 0.913], ["Al", 0.8532, 0.6414, 0.647], ["N", 0.3151, 0.1456, 0.7649], ["O", 0.2464, 0.5653, 0.8822], ["O", 0.6263, 0.0441, 0.5798], ["N", 0.5087, 0.211, 0.8968], ["Al", 0.1465, 0.4869, 0.5408], ["O", 0.8257, 0.9107, 0.5494], ["Al", 0.8549, 0.0618, 0.7146], ["Ti", 0.423, 0.1286, 0.5345], ["O", 0.611, 0.6139, 0.9776], ["Al", 0.915, 0.226, 0.6531], ["O", 0.1477, 0.3539, 0.8478], ["Al", 0.3877, 0.2778, 0.7573], ["N", 0.8331, 0.3232, 0.7556], ["O", 0.5086, 0.5563, 0.5038], ["N", 0.3193, 0.5626, 0.6267], ["O", 0.2684, 0.503, 0.9492], ["N", 0.6141, 0.1447, 0.9752], ["Al", 0.48, 0.3565, 0.6786], ["O", 0.6248, 0.3748, 0.6884], ["N", 0.2966, 0.2014, 0.5187], ["O", 0.4272, 0.2512, 0.7081], ["O", 0.6384, 0.3644, 0.8562], ["O", 0.8342, 0.4953, 0.9625], ["Al", 0.2316, 0.7142, 0.7017], ["O", 0.9651, 0.4196, 0.8164], ["O", 0.8954, 0.2127, 0.8317], ["O", 0.0774, 0.6703, 0.948], ["N", 0.6987, 0.5814, 0.8916], ["O", 0.6493, 0.924, 0.7834], ["N", 0.4677, 0.0288, 0.8136], ["O", 0.6729, 0.347, 0.9345], ["O", 0.2249, 0.1746, 0.6075], ["O", 0.9931, 0.8032, 0.5377], ["Al", 0.9307, 0.461, 0.7678], ["O", 0.4058, 0.0754, 0.584], ["N", 0.8529, 0.0646, 0.771], ["Al", 0.5164, 0.4065, 0.8288], ["Al", 0.9169, 0.4017, 0.94], ["O", 0.4842, 0.81, 0.7942], ["N", 0.0417, 0.2079, 0.5502], ["N", 0.383, 0.0257, 0.6579], ["O", 0.4024, 0.9667, 0.5148], ["N", 0.7922, 0.1353, 0.5417], ["O", 0.2366, 0.3714, 0.6532], ["Al", 0.3507, 0.1886, 0.8965], ["O", 0.6166, 0.6855, 0.5642], ["Ti", 0.3463, 0.0972, 0.7066], ["O", 0.4872, 0.4731, 0.9161], ["Al", 0.6421, 0.2195, 0.8656], ["O", 0.6727, 0.1752, 0.814], ["Al", 0.1746, 0.4644, 0.7547], ["O", 0.974, 0.035, 0.4963], ["Al", 0.3397, 0.4629, 0.9008], ["Al", 0.9505, 0.9992, 0.9516], ["Al", 0.1922, 0.2271, 0.558], ["O", 0.5496, 0.0838, 0.7426], ["N", 0.3552, 0.0532, 0.923], ["Al", 0.3256, 0.0762, 0.8117], ["N", 0.3792, 0.7276, 0.6908], ["N", 0.0383, 0.9656, 0.8277], ["O", 0.1768, 0.7809, 0.6627], ["Al", 0.527, 0.3347, 0.9311], ["O", 0.1638, 0.5579, 0.7954], ["O", 0.0623, 0.2285, 0.7788], ["Al", 0.892, 0.8106, 0.5827], ["N", 0.9661, 0.6148, 0.7553], ["O", 0.8253, 0.1322, 0.6274], ["Al", 0.7132, 0.5817, 0.5865], ["O", 0.7272, 0.1637, 0.7023], ["N", 0.0572, 0.0887, 0.9746], ["N", 0.261, 0.5782, 0.536], ["O", 0.8829, 0.2675, 0.9581], ["Ti", 0.9259, 0.1779, 0.5193], ["O", 0.6157, 0.4652, 0.5976]]}, "structure_after_r2scan": {"lattice_angstrom": [[12.272, 0.0, 0.0], [0.0, 12.272, 0.0], [0.0, 0.0, 33.446]], "sites_fractional": [["Ga", 0.9617, 0.9789, 0.4437], ["Ga", 0.2957, 0.268, 0.4704], ["Ga", 0.0325, 0.5341, 0.4653], ["Ga", 0.2266, 0.7482, 0.4567], ["Ga", 0.4901, 0.9789, 0.4686], ["Ga", 0.7774, 0.2835, 0.4558], ["Ga", 0.4776, 0.4918, 0.4536], ["Ga", 0.7625, 0.7585, 0.45], ["Sb", 0.1357, 0.3746, 0.422], ["Sb", 0.3812, 0.1224, 0.4185], ["Sb", 0.1248, 0.8824, 0.4085], ["Sb", 0.3684, 0.6344, 0.412], ["Sb", 0.6252, 0.3811, 0.414], ["Sb", 0.8646, 0.1363, 0.4074], ["Sb", 0.6184, 0.8786, 0.4137], ["Sb", 0.8858, 0.6181, 0.4135], ["Ga", 0.0118, 0.2612, 0.3686], ["Ga", 0.2565, 0.0095, 0.3671], ["Ga", 0.0003, 0.7475, 0.3662], ["Ga", 0.2463, 0.4966, 0.3687], ["Ga", 0.5002, 0.2443, 0.3685], ["Ga", 0.7404, 0.999, 0.3658], ["Ga", 0.5, 0.7527, 0.3668], ["Ga", 0.7557, 0.504, 0.3669], ["Sb", 0.125, 0.125, 0.3211], ["Sb", 0.375, 0.375, 0.3211], ["Sb", 0.125, 0.625, 0.3211], ["Sb", 0.375, 0.875, 0.3211], ["Sb", 0.625, 0.125, 0.3211], ["Sb", 0.875, 0.375, 0.3211], ["Sb", 0.625, 0.625, 0.3211], ["Sb", 0.875, 0.875, 0.3211], ["Ga", 0.0, 0.0, 0.2752], ["Ga", 0.25, 0.25, 0.2752], ["Ga", 0.0, 0.5, 0.2752], ["Ga", 0.25, 0.75, 0.2752], ["Ga", 0.5, 0.0, 0.2752], ["Ga", 0.75, 0.25, 0.2752], ["Ga", 0.5, 0.5, 0.2752], ["Ga", 0.75, 0.75, 0.2752], ["Sb", 0.125, 0.375, 0.2293], ["Sb", 0.375, 0.125, 0.2293], ["Sb", 0.125, 0.875, 0.2293], ["Sb", 0.375, 0.625, 0.2293], ["Sb", 0.625, 0.375, 0.2293], ["Sb", 0.875, 0.125, 0.2293], ["Sb", 0.625, 0.875, 0.2293], ["Sb", 0.875, 0.625, 0.2293], ["Ga", 0.0, 0.25, 0.1835], ["Ga", 0.25, 0.0, 0.1835], ["Ga", 0.0, 0.75, 0.1835], ["Ga", 0.25, 0.5, 0.1835], ["Ga", 0.5, 0.25, 0.1835], ["Ga", 0.75, 0.0, 0.1835], ["Ga", 0.5, 0.75, 0.1835], ["Ga", 0.75, 0.5, 0.1835], ["Sb", 0.125, 0.125, 0.1376], ["Sb", 0.375, 0.375, 0.1376], ["Sb", 0.125, 0.625, 0.1376], ["Sb", 0.375, 0.875, 0.1376], ["Sb", 0.625, 0.125, 0.1376], ["Sb", 0.875, 0.375, 0.1376], ["Sb", 0.625, 0.625, 0.1376], ["Sb", 0.875, 0.875, 0.1376], ["Ga", 0.0015, 0.9936, 0.0915], ["Ga", 0.2477, 0.2486, 0.0905], ["Ga", 0.005, 0.497, 0.0872], ["Ga", 0.266, 0.7373, 0.0909], ["Ga", 0.4974, 0.993, 0.0906], ["Ga", 0.7496, 0.2539, 0.0944], ["Ga", 0.4948, 0.5045, 0.0909], ["Ga", 0.7511, 0.7543, 0.0921], ["Sb", 0.1272, 0.3472, 0.034], ["Sb", 0.3595, 0.1116, 0.045], ["Sb", 0.1334, 0.8618, 0.046], ["Sb", 0.3563, 0.5963, 0.0413], ["Sb", 0.6286, 0.3779, 0.0485], ["Sb", 0.8546, 0.1117, 0.0523], ["Sb", 0.6178, 0.8639, 0.0443], ["Sb", 0.8746, 0.6317, 0.0443], ["Ga", 0.9838, 0.1997, 0.9998], ["Ga", 0.1788, 0.0326, 0.0007], ["Ga", 0.0154, 0.7376, 0.997], ["Ga", 0.2813, 0.3526, 0.9732], ["Ga", 0.5181, 0.2232, 0.0113], ["Ga", 0.7086, 0.0186, 0.0012], ["Ga", 0.4985, 0.7191, 0.0033], ["Ga", 0.732, 0.5229, 0.0007], ["Al", 0.5001, 0.9254, 0.7615], ["O", 0.5075, 0.859, 0.6224], ["Ti", 0.4348, 0.5955, 0.6651], ["Al", 0.148, 0.8628, 0.8428], ["O", 0.9848, 0.8241, 0.6199], ["O", 0.1389, 0.9762, 0.6471], ["O", 0.1805, 0.7555, 0.7488], ["Al", 0.9165, 0.8978, 0.8566], ["O", 0.5331, 0.5294, 0.8223], ["O", 0.5363, 0.2223, 0.5515], ["O", 0.4076, 0.4027, 0.5644], ["N", 0.0339, 0.3966, 0.7337], ["N", 0.8846, 0.8316, 0.7948], ["Al", 0.9299, 0.497, 0.8548], ["Al", 0.6992, 0.3893, 0.638], ["Ti", 0.5107, 0.0619, 0.9328], ["Al", 0.1856, 0.1988, 0.7518], ["N", 0.1575, 0.848, 0.8978], ["Al", 0.265, 0.0201, 0.6202], ["N", 0.8002, 0.0215, 0.9566], ["Al", 0.8488, 0.6887, 0.7779], ["Al", 0.1359, 0.5392, 0.9258], ["Al", 0.7168, 0.4204, 0.8934], ["Al", 0.2868, 0.9119, 0.9094], ["Ti", 0.4284, 0.8554, 0.6837], ["Al", 0.0776, 0.0275, 0.693], ["Al", 0.2719, 0.3097, 0.8273], ["O", 0.6608, 0.7064, 0.4824], ["Al", 0.6262, 0.0097, 0.7038], ["Al", 0.9718, 0.2576, 0.7368], ["Al", 0.7891, 0.6785, 0.8679], ["O", 0.3929, 0.8493, 0.8807], ["N", 0.7145, 0.7025, 0.7545], ["O", 0.8116, 0.744, 0.6767], ["Al", 0.5861, 0.6192, 0.8557], ["Al", 0.7721, 0.9391, 0.7993], ["Al", 0.1691, 0.2259, 0.6511], ["Al", 0.6945, 0.1549, 0.6463], ["O", 0.1147, 0.6601, 0.4756], ["Al", 0.5063, 0.0008, 0.6185], ["Al", 0.4087, 0.8783, 0.8293], ["O", 0.751, 0.5239, 0.6393], ["Al", 0.0195, 0.2698, 0.8291], ["O", 0.2403, 0.9103, 0.5864], ["N", 0.2697, 0.2958, 0.918], ["Al", 0.0373, 0.7747, 0.9173], ["O", 0.0426, 0.5597, 0.8773], ["O", 0.8355, 0.6657, 0.5967], ["N", 0.1907, 0.1457, 0.6981], ["Al", 0.7355, 0.9975, 0.9043], ["Al", 0.5419, 0.1238, 0.7921], ["Al", 0.8886, 0.8592, 0.6588], ["O", 0.778, 0.9467, 0.8539], ["Ti", 0.9818, 0.95, 0.779], ["Al", 0.6237, 0.764, 0.7903], ["Al", 0.2324, 0.8925, 0.7589], ["O", 0.9775, 0.8461, 0.9585], ["O", 0.6718, 0.7278, 0.8398], ["O", 0.2352, 0.7971, 0.5101], ["O", 0.2961, 0.1707, 0.8469], ["Al", 0.1539, 0.593, 0.8455], ["O", 0.861, 0.4097, 0.8896], ["Al", 0.573, 0.5773, 0.929], ["O", 0.3763, 0.3867, 0.8514], ["Al", 0.3226, 0.8559, 0.5466], ["Al", 0.8023, 0.1842, 0.7918], ["Al", 0.7059, 0.7947, 0.7114], ["N", 0.3581, 0.9282, 0.7312], ["N", 0.0128, 0.4918, 0.5181], ["N", 0.2584, 0.3355, 0.7712], ["O", 0.9064, 0.769, 0.8849], ["Al", 0.5205, 0.7351, 0.5965], ["O", 0.8721, 0.8623, 0.4655], ["Al", 0.3118, 0.3933, 0.6058], ["Al", 0.0233, 0.3125, 0.5851], ["Al", 0.1328, 0.7005, 0.5291], ["O", 0.5939, 0.0577, 0.6554], ["O", 0.45, 0.8022, 0.9616], ["O", 0.1573, 0.716, 0.5829], ["Al", 0.8732, 0.4383, 0.5331], ["N", 0.7505, 0.5187, 0.5334], ["O", 0.4374, 0.3121, 0.9744], ["Al", 0.7448, 0.1912, 0.9487], ["O", 0.406, 0.4597, 0.6943], ["Al", 0.1345, 0.8339, 0.6209], ["N", 0.9596, 0.147, 0.7003], ["O", 0.8696, 0.3083, 0.4967], ["O", 0.5434, 0.6495, 0.6383], ["N", 0.7508, 0.1507, 0.8949], ["N", 0.1741, 0.3576, 0.5751], ["O", 0.3678, 0.4035, 0.4791], ["N", 0.2649, 0.9153, 0.8138], ["O", 0.3869, 0.7377, 0.5723], ["Al", 0.3794, 0.4875, 0.5244], ["Al", 0.0267, 0.5349, 0.7071], ["Al", 0.1261, 0.3037, 0.9012], ["Al", 0.6438, 0.1278, 0.5409], ["N", 0.5917, 0.9471, 0.9133], ["Al", 0.5294, 0.3325, 0.5878], ["O", 0.558, 0.0822, 0.5008], ["O", 0.935, 0.0053, 0.8975], ["Al", 0.7398, 0.2928, 0.7109], ["O", 0.6424, 0.2605, 0.6191], ["Al", 0.0951, 0.6651, 0.7762], ["O", 0.8129, 0.3142, 0.6652], ["O", 0.1117, 0.9688, 0.7447], ["Al", 0.8993, 0.1412, 0.8804], ["N", 0.1811, 0.5496, 0.7122], ["Al", 0.6391, 0.6066, 0.5174], ["O", 0.4342, 0.3227, 0.6292], ["Al", 0.9281, 0.8864, 0.5131], ["O", 0.8535, 0.6007, 0.8302], ["O", 0.9683, 0.5711, 0.6641], ["O", 0.9525, 0.9418, 0.6947], ["O", 0.518, 0.6819, 0.8979], ["Al", 0.2632, 0.4761, 0.6754], ["O", 0.0201, 0.2192, 0.8852], ["O", 0.7518, 0.9383, 0.7083], ["O", 0.789, 0.9156, 0.6278], ["O", 0.1175, 0.7238, 0.8256], ["O", 0.4911, 0.274, 0.7931], ["O", 0.034, 0.258, 0.6343], ["Ti", 0.7789, 0.0033, 0.5862], ["Al", 0.2797, 0.6389, 0.5865], ["O", 0.9016, 0.3772, 0.5794], ["N", 0.5618, 0.8649, 0.7101], ["O", 0.0583, 0.407, 0.9318], ["Al", 0.5033, 0.8205, 0.9142], ["Al", 0.8482, 0.6235, 0.6479], ["N", 0.3114, 0.13, 0.7653], ["O", 0.2436, 0.5531, 0.8824], ["O", 0.6285, 0.0266, 0.5807], ["N", 0.5052, 0.1966, 0.8982], ["Al", 0.1429, 0.4675, 0.5412], ["O", 0.8426, 0.8872, 0.5547], ["Al", 0.8516, 0.0438, 0.7149], ["Ti", 0.4221, 0.112, 0.5353], ["O", 0.6068, 0.6057, 0.9785], ["Al", 0.9115, 0.2106, 0.6536], ["O", 0.1441, 0.3363, 0.8483], ["Al", 0.3834, 0.2619, 0.7571], ["N", 0.8291, 0.3069, 0.7561], ["O", 0.5041, 0.5473, 0.5049], ["N", 0.3149, 0.5451, 0.6285], ["O", 0.2635, 0.4907, 0.9493], ["N", 0.6108, 0.1348, 0.9766], ["Al", 0.4773, 0.3382, 0.6788], ["O", 0.6212, 0.3585, 0.6892], ["N", 0.297, 0.1875, 0.5199], ["O", 0.4233, 0.2331, 0.7082], ["O", 0.6323, 0.3499, 0.8563], ["O", 0.8362, 0.4881, 0.9646], ["Al", 0.2271, 0.6964, 0.7018], ["O", 0.9609, 0.4042, 0.8172], ["O", 0.8914, 0.1983, 0.8318], ["O", 0.073, 0.6588, 0.9487], ["N", 0.6922, 0.5675, 0.8927], ["O", 0.6435, 0.9074, 0.7845], ["N", 0.4638, 0.0129, 0.8142], ["O", 0.669, 0.3359, 0.9348], ["O", 0.222, 0.1561, 0.6077], ["O", 0.0004, 0.7738, 0.5342], ["Al", 0.9254, 0.4443, 0.7683], ["O", 0.4056, 0.0571, 0.5848], ["N", 0.8498, 0.0493, 0.772], ["Al", 0.5105, 0.3922, 0.8288], ["Al", 0.9124, 0.3919, 0.9405], ["O", 0.4799, 0.7929, 0.7954], ["N", 0.0384, 0.1935, 0.5502], ["N", 0.3788, 0.007, 0.6583], ["O", 0.4016, 0.9496, 0.5153], ["N", 0.7929, 0.1176, 0.5412], ["O", 0.2336, 0.3523, 0.654], ["Al", 0.3467, 0.1745, 0.8977], ["O", 0.6162, 0.6677, 0.5662], ["Ti", 0.3433, 0.0784, 0.7064], ["O", 0.4819, 0.4607, 0.917], ["Al", 0.6374, 0.2051, 0.8661], ["O", 0.668, 0.16, 0.8145], ["Al", 0.1708, 0.4485, 0.7558], ["O", 0.9795, 0.017, 0.4984], ["Al", 0.335, 0.4497, 0.9011], ["Al", 0.9472, 0.9885, 0.9515], ["Al", 0.1891, 0.2103, 0.5583], ["O", 0.5465, 0.067, 0.7433], ["N", 0.3523, 0.0403, 0.9255], ["Al", 0.3217, 0.0604, 0.812], ["N", 0.3754, 0.7098, 0.6923], ["N", 0.0353, 0.9542, 0.8288], ["O", 0.1741, 0.7632, 0.6626], ["Al", 0.5237, 0.3225, 0.9318], ["O", 0.1606, 0.5431, 0.7962], ["O", 0.0592, 0.2117, 0.7792], ["Al", 0.9124, 0.7718, 0.5782], ["N", 0.9626, 0.5997, 0.7569], ["O", 0.8242, 0.1213, 0.6262], ["Al", 0.7125, 0.5605, 0.586], ["O", 0.7253, 0.1457, 0.7017], ["N", 0.0536, 0.0787, 0.9752], ["N", 0.2526, 0.5659, 0.5377], ["O", 0.8781, 0.259, 0.9594], ["Ti", 0.9241, 0.1611, 0.5186], ["O", 0.6161, 0.4453, 0.5972]]}, "definitions": "The barrier for holes is the channel's valence edge less the insulator's, and that for electrons is the insulator's conduction edge less the channel's. By our own rule, the glass's valence edge passes over one filled level for every 20 anions, which in oxides usually puts it 0.2 to 0.7 eV under the highest, and with nitrogen can put it further. Its conduction edge passes over up to as many empty levels that are spread over fewer than ten atoms.", "run_times": ["r²SCAN and HSE06 on the channel's crystal in our DFT code (8 atoms): 64 s on 16 vCPUs (AMD EPYC).", "melt, quench and vibrations of the glass with PET-MAD, 6 runs (122 atoms): 1,543 to 2,869 s each on 4 vCPUs (AMD EPYC, Intel Xeon).", "r²SCAN relaxation of the glass in our DFT code, 6 runs (122 atoms): 136 to 544 s each on 16 vCPUs (AMD EPYC).", "levels of the glass in our DFT code, once with HSE06 and twice with dielectric-dependent PBE0, 6 runs (122 atoms): 207 to 402 s each on 16 vCPUs (AMD EPYC, Intel Xeon).", "melt and quench of the insulator on the channel with PET-MAD, 10 runs (291 atoms): 600 to 1,730 s each on 16 vCPUs (AMD EPYC, Intel Xeon).", "r²SCAN relaxation of the stack in our DFT code, 10 runs (291 atoms): 300 to 833 s each on 16 vCPUs (AMD EPYC, Intel Xeon)."]}